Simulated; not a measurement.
{"formula": "Zn3As2", "space_group": "P4_2/nmc", "property": "band gap", "method": {"name": "HSE06, without phonons or spin–orbit coupling, but for the values that name the coupling", "program": "dft", "known_error": "In our tests on 27 semiconductors to which it gave under 1 eV, HSE06 missed the measured gap by 0.2 eV on average."}, "notes": ["The change that spin–orbit coupling makes to the gap is from HSE06 made self-consistent with it.", "In our tests on 16 gaps under 4 eV, HSE06 with the coupling was 0.2 eV narrower than measured on average, and it can be 1 eV narrower in an ionic crystal."], "structure": {"origin_choice": 2, "cell": {"a": 8.32, "c": 11.728}, "sites": [["Zn", "8g", 0.25, 0.0305, 0.1365], ["Zn", "8g", 0.25, 0.5024, 0.3948], ["Zn", "8g", 0.25, 0.5292, 0.8611], ["As", "4c", 0.75, 0.25, 0.0012], ["As", "4d", 0.25, 0.25, 0.4963], ["As", "8f", 0.0015, 0.9985, 0.25]], "relaxed_in": "r²SCAN", "starting_structure": "a calculated one from the Open Quantum Materials Database"}, "values": {"band_gap_eV": 0.62, "gap_type": "direct", "valence_top_at": "Γ", "conduction_bottom_at": "Γ", "least_direct_gap_eV": 0.62, "band_gap_with_spin_orbit_eV": 0.52, "least_direct_gap_with_spin_orbit_eV": 0.52}, "measured": ["Measured on Zn3As2 (I41/acd): band gap 1.0 eV.", "Measured on Zn3As2 (α): band gap 0.93 eV (298 K).", "Measured on Zn3As2 (tetragonal): band gap 0.93 eV (300 K)."], "ground_state": {"method": "r²SCAN", "program": "dft", "energy_above_hull_meV_per_atom": 0, "band_gap_eV": 0.23, "magnetic_order": "none"}, "run_times": {"this_property": ["HSE06 single point, 2 runs (40 atoms): 29 s (8 k-points) and 60 s (18 k-points) on 32 vCPUs (Intel Xeon).", "HSE06 single point with band energies, 2 runs (40 atoms): 78 s (8 k-points, bands at 3 k-points) and 90 s (18 k-points, bands at 5 k-points) on 32 vCPUs (Intel Xeon).", "r²SCAN+SOC single point with band energies (40 atoms, 3×3×3 k-mesh, with a search for the band edges over many further k-points): 56 s on 16 vCPUs (AMD EPYC).", "HSE06+SOC single point (40 atoms, 18 k-points): 6.0 min on 32 vCPUs (AMD EPYC).", "HSE06+SOC single point with band energies (40 atoms, 18 k-points, bands at 5 k-points): 11 min on 32 vCPUs (AMD EPYC).", "Together these used 12 vCPU-hours."]}}